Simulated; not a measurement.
{"material": "amorphous SiO₂/largely crystalline HfO₂ with an oxide layer of 75% Eu and 25% La", "family": "dipole layers between amorphous silica and largely crystalline hafnia", "design": {"dopant": "Eu", "codopant": "La", "share": 25}, "added_cations_1e14_per_cm2": {"Eu": 5.44, "La": 1.81}, "method": "Learned potentials made this structure. NEP89 quenched the two films, and PET-MAD relaxed them, and then, with every mass set to 25 u, melted the middle of the stack at 5000 K, held it at 3200 K for 4.5 ps, cooled it to 1400 K in 9 ps and then to 100 K, and relaxed it. r²SCAN in VASP at 420 eV (PAW, Γ point, dipole correction) then relaxed it for up to 12 steps, towards 0.12 eV/Å. Atoms tagged 0 stayed where the potentials put them, and those tagged 2 moved as one body. A threshold shift is the vacuum step of a blank, which is the same stack with a layer of HfO₂, less this stack's. The learned potential is poor for open 4f shells, so it melted Y in place of Eu, and only the DFT relaxation tells the two apart. There Eu is trivalent, with its 4f electrons held in the core, so their levels are left out of the gap. Our DFT code has no PAW file of Eu, Gd or Yb with 4f in the core, so VASP calculated these cells. The undoped ones are our DFT code's.", "check_against_measurements": "This method missed its check: for six elements, differences between mean shifts were 0.32 V off, where 0.25 was allowed and predicting no change gives 0.44. That supports a large change's direction, and not its size. The other quantities are unchecked. No measured shift was compared for Eu.", "limits": "There is no silicon channel, gate metal or fixed charge, and the layer was put at the interface by hand. The potentials have no explicit long-range electrostatics. PET-MAD's energies favour large dipoles more than r²SCAN's do, so it probably exaggerates differences between layers. The slab's free faces can set its gap. The melt's height is fixed by an assumed volume for each oxide, which the added thickness mostly repeats.", "note": "This is one small glass. Its step scatters from glass to glass by 0.6 to 1.2 V, depending on the layer, so only the mean of many is a prediction. A state's shares are of its weight inside VASP's PAW spheres, and another division would give other shares.", "zero_of_the_shifts": "The blank only adds HfO₂ to HfO₂, which should shift nothing, yet its vacuum step lies 0.26 ± 0.05 V from that of the stack with no layer, for an unknown cause. So the zero of these shifts is unsure by about that much, and those from the blank were mostly more negative than the measured ones.", "threshold_shift_of_all_cells_V": {"mean": -0.453, "standard_error": 0.068, "cells": 128, "mean_from_the_stack_with_no_layer": -0.188}, "r2SCAN": {"vacuum_step_hafnia_less_silica_eV": -0.177, "slab_gap_eV": 4.106, "highest_filled_state_shares": {"Si": 0.0, "O": 0.94, "Hf": 0.05, "Eu": 0.01, "La": 0.0}, "lowest_empty_state_shares": {"Si": 0.18, "O": 0.39, "Hf": 0.13, "Eu": 0.18, "La": 0.12}, "threshold_shift_V": -0.675, "largest_force_left_eV_per_angstrom": 0.089, "dopants": {"Eu": {"effective_coordination_number": 5.32, "oxygen_bond_angstrom": 2.31, "share_of_its_oxygens_on_Si": 0.15, "share_of_its_oxygens_on_Hf": 0.81}, "La": {"effective_coordination_number": 4.12, "oxygen_bond_angstrom": 2.374, "share_of_its_oxygens_on_Si": 0.14, "share_of_its_oxygens_on_Hf": 0.71}}, "Si_O_Si_bridges": 45, "oxygens_on_one_Si": 6, "O_O_bonds": 0}, "structure_from_the_learned_potentials": {"cell_angstrom": [10.5, 10.5, 29.0], "elements": "Si O Si O O O O O O Si O O O O Si Si O Si O Si O O O O Si O Si Si O O Si O O Si Si Si O O O Si O Si O O O Si Si Si Si O O O O O O O O O O O Si Si O O Si O O Si O O O O O O O Hf Hf O O Hf O O O Hf O O Hf O Hf O O Hf O Hf O O Hf Hf O O Hf O O Hf O O O O Hf Hf Hf O O O O O Hf O Hf O O O O O O O O Hf Hf O O O Hf Hf Hf O O O O O O Hf Hf O O Eu La O O Eu O O O Eu O O O La O Eu Eu O O Eu", "tags": "00010100001101010001111001111001111101100101001000011001000111011110001111212111112121212121211111221211212122221112212222211211122122121222122211111111111111111111", "positions_angstrom": [[9.522, 5.212, 6.239], [1.116, 10.161, 7.45], [8.882, 2.516, 6.233], [1.594, 10.489, 13.774], [2.77, 6.05, 5.407], [6.923, 5.685, 11.622], [8.828, 3.955, 5.456], [6.67, 3.954, 8.805], [2.35, 8.626, 5.525], [1.227, 9.735, 5.86], [9.302, 5.402, 12.405], [8.972, 6.905, 10.152], [7.623, 1.512, 5.966], [4.397, 8.429, 9.801], [9.323, 7.994, 6.179], [3.362, 4.367, 8.989], [2.025, 3.406, 5.144], [4.542, 7.228, 8.69], [2.175, 1.933, 7.195], [2.616, 0.788, 12.781], [8.57, 1.087, 10.401], [0.55, 1.682, 9.293], [3.636, 1.778, 13.513], [5.944, 7.46, 7.871], [6.15, 8.318, 6.491], [3.415, 10.23, 11.786], [0.274, 5.9, 12.898], [10.037, 7.817, 9.318], [2.796, 1.024, 9.518], [8.635, 5.38, 7.607], [1.447, 2.0, 5.738], [7.215, 9.378, 10.256], [6.3, 2.306, 10.796], [6.925, 9.332, 11.849], [8.402, 5.637, 11.03], [1.8, 2.186, 10.259], [1.71, 0.561, 5.017], [4.367, 3.171, 9.329], [5.476, 8.685, 12.148], [3.375, 7.465, 5.975], [9.518, 6.581, 5.397], [7.58, 1.655, 11.565], [7.717, 8.217, 6.071], [4.125, 5.785, 9.391], [3.365, 7.484, 7.601], [2.111, 4.739, 6.121], [1.56, 7.152, 11.428], [8.258, 4.146, 8.582], [6.875, 0.624, 7.132], [3.033, 4.495, 7.416], [9.944, 7.774, 7.685], [6.913, 4.19, 14.8], [1.664, 1.773, 11.808], [5.924, 9.937, 6.584], [8.842, 2.826, 7.83], [9.77, 9.366, 9.719], [4.935, 7.755, 5.52], [0.576, 4.932, 6.619], [10.242, 9.147, 5.491], [1.035, 7.491, 9.927], [8.424, 10.225, 9.542], [5.853, 2.663, 9.261], [5.98, 1.523, 8.124], [0.444, 7.535, 12.62], [4.061, 8.822, 11.346], [8.81, 4.362, 10.084], [8.003, 8.538, 12.756], [1.67, 0.915, 8.347], [10.326, 1.927, 5.861], [8.086, 10.448, 7.977], [2.113, 3.762, 9.881], [3.021, 7.669, 11.82], [4.366, 4.233, 16.869], [5.63, 8.6, 19.669], [1.526, 4.694, 23.978], [0.133, 6.056, 16.236], [8.531, 6.14, 22.448], [9.991, 2.052, 15.147], [8.445, 0.901, 20.339], [0.477, 2.722, 16.885], [0.343, 5.168, 14.309], [1.564, 0.85, 20.35], [6.774, 2.304, 21.972], [10.278, 0.139, 19.641], [1.52, 2.251, 23.916], [3.383, 6.569, 17.957], [3.275, 3.547, 23.555], [1.55, 6.334, 20.223], [6.776, 3.554, 23.559], [10.461, 1.057, 17.933], [5.029, 9.945, 23.975], [6.271, 2.985, 19.907], [10.273, 7.546, 21.957], [3.25, 1.538, 19.497], [10.02, 7.048, 17.834], [5.116, 1.417, 15.792], [10.352, 7.325, 19.793], [3.744, 2.763, 15.292], [6.779, 10.274, 22.162], [8.532, 9.952, 23.973], [6.7, 6.751, 19.661], [3.279, 5.018, 22.163], [6.99, 6.811, 17.687], [6.868, 10.154, 19.728], [10.276, 10.273, 22.151], [1.59, 7.317, 15.698], [3.274, 2.297, 21.967], [6.875, 2.483, 18.196], [5.029, 0.888, 22.453], [10.279, 8.8, 23.541], [1.527, 0.885, 22.44], [10.268, 2.3, 21.961], [2.053, 2.814, 18.511], [6.882, 10.171, 17.795], [6.808, 4.756, 19.302], [8.527, 2.258, 23.924], [5.029, 6.136, 22.451], [3.924, 8.845, 15.935], [3.281, 8.799, 23.545], [6.789, 7.552, 21.966], [3.283, 7.545, 21.962], [3.281, 10.27, 22.154], [5.023, 4.697, 23.983], [2.072, 1.975, 15.946], [0.958, 8.976, 19.36], [1.529, 7.504, 23.91], [5.277, 0.971, 20.27], [7.222, 7.584, 14.356], [5.223, 10.2, 16.629], [8.539, 7.508, 23.923], [6.778, 5.024, 22.169], [8.744, 6.835, 15.359], [8.527, 0.892, 22.446], [1.528, 6.131, 22.444], [3.139, 4.595, 18.348], [5.022, 2.254, 23.929], [8.597, 6.405, 20.353], [5.034, 7.504, 23.921], [8.528, 4.702, 23.98], [10.278, 5.018, 22.159], [3.68, 0.183, 18.058], [6.784, 8.802, 23.551], [10.275, 3.548, 23.551], [1.53, 9.945, 23.966], [4.322, 3.346, 19.555], [8.967, 3.782, 14.299], [1.736, 9.695, 16.219], [3.756, 4.541, 14.312], [1.48, 4.696, 16.976], [7.089, 4.428, 17.12], [9.382, 4.218, 16.593], [8.765, 9.034, 19.378], [4.865, 6.206, 20.348], [3.66, 6.533, 15.727], [9.937, 9.549, 15.719], [5.506, 6.638, 14.342], [1.456, 5.554, 11.815], [9.722, 0.168, 13.856], [8.388, 2.482, 12.646], [3.41, 7.796, 19.753], [5.581, 4.811, 13.22], [7.041, 0.358, 12.413], [6.806, 9.074, 15.486], [8.404, 8.545, 17.104]]}, "structure_after_r2SCAN": {"cell_angstrom": [10.5, 10.5, 29.0], "elements": "Si O Si O O O O O O Si O O O O Si Si O Si O Si O O O O Si O Si Si O O Si O O Si Si Si O O O Si O Si O O O Si Si Si Si O O O O O O O O O O O Si Si O O Si O O Si O O O O O O O Hf Hf O O Hf O O O Hf O O Hf O Hf O O Hf O Hf O O Hf Hf O O Hf O O Hf O O O O Hf Hf Hf O O O O O Hf O Hf O O O O O O O O Hf Hf O O O Hf Hf Hf O O O O O O Hf Hf O O Eu La O O Eu O O O Eu O O O La O Eu Eu O O Eu", "tags": "00010100001101010001111001111001111101100101001000011001000111011110001111212111112121212121211111221211212122221112212222211211122122121222122211111111111111111111", "positions_angstrom": [[9.522, 5.212, 6.239], [1.116, 10.161, 7.45], [8.882, 2.516, 6.233], [1.685, 10.482, 13.759], [2.77, 6.05, 5.407], [6.958, 5.758, 11.514], [8.828, 3.955, 5.456], [6.67, 3.954, 8.805], [2.35, 8.626, 5.525], [1.227, 9.735, 5.86], [9.337, 5.459, 12.386], [9.065, 6.938, 10.141], [7.623, 1.512, 5.966], [4.419, 8.443, 9.775], [9.323, 7.994, 6.179], [3.363, 4.368, 8.988], [2.025, 3.406, 5.144], [4.542, 7.228, 8.69], [2.175, 1.933, 7.195], [2.696, 0.785, 12.77], [8.546, 1.116, 10.348], [0.565, 1.684, 9.306], [3.753, 1.751, 13.473], [5.944, 7.46, 7.871], [6.15, 8.318, 6.491], [3.452, 10.228, 11.743], [0.318, 5.952, 12.859], [10.099, 7.865, 9.307], [2.815, 1.018, 9.5], [8.635, 5.38, 7.607], [1.447, 2.0, 5.738], [7.282, 9.341, 10.249], [6.282, 2.303, 10.798], [6.98, 9.295, 11.844], [8.455, 5.681, 10.997], [1.83, 2.183, 10.263], [1.71, 0.561, 5.017], [4.367, 3.171, 9.31], [5.516, 8.68, 12.121], [3.375, 7.465, 5.975], [9.518, 6.581, 5.397], [7.581, 1.648, 11.546], [7.717, 8.217, 6.071], [4.118, 5.789, 9.385], [3.365, 7.484, 7.601], [2.111, 4.739, 6.121], [1.61, 7.185, 11.379], [8.258, 4.146, 8.582], [6.875, 0.624, 7.132], [3.033, 4.495, 7.416], [9.944, 7.774, 7.685], [6.997, 4.112, 14.763], [1.735, 1.782, 11.812], [5.924, 9.937, 6.584], [8.842, 2.826, 7.83], [9.831, 9.421, 9.69], [4.935, 7.755, 5.52], [0.576, 4.932, 6.619], [10.242, 9.147, 5.491], [1.113, 7.569, 9.879], [8.451, 10.231, 9.532], [5.851, 2.661, 9.262], [5.98, 1.523, 8.124], [0.506, 7.584, 12.575], [4.106, 8.823, 11.328], [8.848, 4.391, 10.061], [8.056, 8.505, 12.748], [1.67, 0.915, 8.347], [10.326, 1.927, 5.861], [8.086, 10.448, 7.977], [2.124, 3.759, 9.881], [3.079, 7.655, 11.789], [4.475, 4.168, 16.798], [5.808, 8.61, 19.632], [1.673, 4.723, 23.917], [0.246, 6.028, 16.225], [8.678, 6.168, 22.386], [10.164, 2.021, 15.118], [8.588, 0.936, 20.287], [0.639, 2.717, 16.861], [0.467, 5.224, 14.259], [1.71, 0.842, 20.297], [6.921, 2.332, 21.911], [10.422, 0.169, 19.615], [1.666, 2.279, 23.854], [3.549, 6.518, 17.921], [3.422, 3.575, 23.493], [1.66, 6.394, 20.182], [6.923, 3.582, 23.497], [10.601, 1.079, 17.91], [5.176, 9.973, 23.913], [6.44, 2.968, 19.855], [10.42, 7.575, 21.896], [3.403, 1.546, 19.483], [10.113, 6.976, 17.824], [5.239, 1.366, 15.738], [10.471, 7.361, 19.754], [3.874, 2.721, 15.264], [6.926, 10.302, 22.1], [8.679, 9.98, 23.911], [6.831, 6.744, 19.652], [3.426, 5.046, 22.101], [7.078, 6.816, 17.676], [7.023, 10.157, 19.712], [10.423, 10.301, 22.09], [1.653, 7.332, 15.717], [3.421, 2.325, 21.905], [7.062, 2.486, 18.152], [5.176, 0.916, 22.391], [10.426, 8.829, 23.479], [1.674, 0.913, 22.378], [10.415, 2.329, 21.899], [2.192, 2.811, 18.491], [6.978, 10.189, 17.779], [6.915, 4.759, 19.307], [8.674, 2.287, 23.863], [5.176, 6.164, 22.39], [4.021, 8.835, 15.948], [3.427, 8.827, 23.483], [6.936, 7.58, 21.904], [3.43, 7.573, 21.901], [3.428, 10.298, 22.093], [5.17, 4.725, 23.921], [2.222, 1.941, 15.934], [1.047, 9.009, 19.17], [1.676, 7.532, 23.849], [5.419, 0.984, 20.229], [7.315, 7.531, 14.35], [5.343, 10.172, 16.607], [8.686, 7.536, 23.862], [6.925, 5.053, 22.108], [8.823, 6.745, 15.331], [8.674, 0.92, 22.385], [1.675, 6.159, 22.382], [3.294, 4.56, 18.302], [5.169, 2.282, 23.867], [8.74, 6.419, 20.305], [5.181, 7.533, 23.86], [8.675, 4.73, 23.918], [10.425, 5.046, 22.097], [3.825, 0.158, 18.07], [6.931, 8.83, 23.489], [10.421, 3.576, 23.489], [1.677, 9.973, 23.904], [4.489, 3.325, 19.468], [9.096, 3.769, 14.27], [1.854, 9.688, 16.285], [3.828, 4.476, 14.248], [1.638, 4.692, 16.914], [7.225, 4.46, 17.082], [9.561, 4.184, 16.565], [8.888, 9.061, 19.391], [4.999, 6.23, 20.311], [3.74, 6.471, 15.668], [10.06, 9.519, 15.68], [5.64, 6.563, 14.276], [1.451, 5.586, 11.722], [9.827, 0.139, 13.863], [8.385, 2.512, 12.59], [3.546, 7.88, 19.664], [5.686, 4.683, 13.127], [7.08, 0.332, 12.379], [6.875, 9.031, 15.456], [8.52, 8.557, 17.098]]}, "run_times": ["melt and quench of 2 cells with the learned potential PET-MAD, 64 runs (164 atoms): 1,841 to 7,386 s each on 4 vCPUs (AMD EPYC, Intel Xeon).", "r²SCAN relaxation in VASP, 128 runs (164 atoms): 1,684 to 7,032 s each on 16 vCPUs (AMD EPYC, Intel Xeon).", "HSE06 single point in VASP, 4 runs (164 atoms): 1,469 to 5,395 s each on 16 vCPUs (AMD EPYC, Intel Xeon)."]}